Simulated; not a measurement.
{"formula": "IrOF2", "space_group": "Pca2_1", "property": "magnetic ground state among collinear orders", "method": {"name": "r²SCAN+rVV10", "program": "The DFT code, and the DFT code for spin–orbit coupling, in r²SCAN's locally collinear form", "known_error": "On oxides and halides that come out as metals without a U in our tests, it told rightly whether a magnet has a net moment or is an antiferromagnet in 25 of 44, and gave moments to 32 of 38 that have no magnetic order. Its competing phases and elements may have used any of our builds. Put on one zero, their energies agreed within 0.13 meV per atom in nine of ten, but about one magnetic run in fifty ended in another state."}, "notes": ["The moments are spins alone, and a site's is that within a sphere whose radius is about 0.4 of its atom's shortest bond. That holds only a third to three quarters of a 4d or 5d ion's spin.", "A label such as F1 counts that element's sites, in the structure's order.", "The values with spin–orbit coupling rest on a further run, with no atom moved and the spins started along c. All the others leave it out.", "The polarisation is averaged over about 0.1 eV.", "Without a U, r²SCAN+rVV10 can turn an insulating oxide or halide with moments into a metal.", "The magnetic orders were compared without spin–orbit coupling, which is strong on Ir, and can change which is lowest.", "r²SCAN+rVV10 can give a metal moments that are too large, or that the real one lacks, and can choose the wrong order."], "caution": "Some of these results are doubtful; see the notes after them.", "values": {"magnetic_order": "ferromagnetic", "kind_of_order_is_decided_in_this_method": false, "net_moment_μB_per_formula_unit": 0.85, "magnetisation_T": 0.22, "site_moments_μB": {"Ir": 0.35, "O": 0.2, "F1": 0.08}, "spin_polarisation_at_fermi_level_percent": 58, "with_spin_orbit": {"sizes_of_spin_moments_μB": {"Ir": 0.27, "O": 0.15}, "net_spin_moment_μB_per_formula_unit": 0.64}, "without_it_on_the_same_k_points": {"sizes_of_spin_moments_μB": {"Ir": 0.37, "O": 0.2}, "net_spin_moment_μB_per_formula_unit": 0.87}, "list_of_orders": [{"order": "parallel spins", "energy_meV_per_magnetic_atom": 0}, {"order": "spins opposed in none of the Ir–O pairs at 1.98 Å, all of the Ir–Ir pairs at 5.63 Å and all of the Ir–O pairs at 5.84 Å", "energy_meV_per_magnetic_atom": 0.0}, {"order": "spins opposed in half of the Ir–O pairs at 1.98 Å, 3/4 of the Ir–Ir pairs at 5.63 Å and all of the Ir–O pairs at 5.84 Å", "energy_meV_per_magnetic_atom": 5.7}]}, "structure": {"cell": {"a": 4.922, "b": 7.425, "c": 4.924}, "sites": [["Ir", "4a", 0.0098, 0.1593, 0], ["O", "4a", 0.1529, 0.0684, 0.3488], ["F", "4a", 0.1429, 0.3832, 0.1148], ["F", "4a", 0.1581, 0.7425, 0.1581]], "relaxed_in": "r²SCAN+rVV10", "starting_structure": "a calculated one from the Open Quantum Materials Database"}, "ground_state": {"method": "r²SCAN+rVV10", "program": "The DFT code, and the DFT code for spin–orbit coupling, in r²SCAN's locally collinear form", "energy_above_hull_meV_per_atom": 43}, "notes_on_the_results": {"notes": ["By their coarse meshes of k-points, the list's energies can be several meV off.", "In a separate calculation of its elastic constants at 0 K, a strain lowered the structure's energy, so it came out mechanically unstable. These values are for it undistorted.", "The magnetic order is undecided, since the lowest states are too close to rank with confidence. One of them has opposed spins and no net moment, and the values are for another.", "This is the lowest state found from 16 collinear starts. The list's distances and energies, per Ir, are from rougher runs with fewer k-points, on the structure relaxed from parallel spins. With the full k-points, and relaxed only where that promised a gain, the best other state lies within 0.1 meV per Ir of it. The list leaves out further states, from +6.2 up.", "The majority spin has a gap of 1.75 eV, with the Fermi level within 0.05 eV of its lower edge.", "Spin–orbit coupling takes the ground state's density of states at the Fermi level from 0.37 to 0.21 per eV per atom. The states vary steeply with energy near the Fermi level, so their average can be far from the density at that level itself.", "The run with the coupling was started afresh, and also from larger moments. The starts ended within 0.1 meV per atom of each other, and the first is given.", "With spin–orbit coupling, Ir's spin density can point many ways within each atom, and r²SCAN has no unique form for that. The run with it takes the locally collinear form, which follows the spin's direction at each point. The gap and Ir's spin can depend strongly on that choice, and on the code. The projected form, which is the DFT code's default and takes only the spin along one axis, tends to give narrower gaps, and the multicollinear form wider ones. None is known to be the most accurate.", "The integral of the spin density's size, whatever its direction, is 0.68 μB per formula unit with the coupling and 0.90 without it."]}}